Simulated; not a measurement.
{"formula": "ZnSO4·7H2O", "space_group": "P2_12_12_1", "property": "the elastic constants, and the bulk, shear and Young's moduli, in a hybrid", "method": {"name": "small strains in a hybrid, starting from the crystal as relaxed in r²SCAN0", "program": "dft", "run_in": "r²SCAN0", "as_run": ["The DFT code strained the relaxed crystal in r²SCAN0. Its stresses are corrected for a coarse k-mesh by runs of r²SCAN."], "in_general": "The crystal is strained slightly along each independent direction, in the hybrid that relaxed it and its own magnetic order. Each cell's atoms are relaxed on a coarse k-mesh, and r²SCAN's change of stress on a fine one corrects for that, except in a magnetic or correlated insulator, or where a strain nearly closes r²SCAN's gap. The moduli are Hill's means at 0 K. The DFT code relaxes the crystal and each strained cell's atoms, and gives the stresses. Our own scripts combine them and fit the constants."}, "notes": ["The DFT code strained the relaxed crystal in r²SCAN0. Its stresses are corrected for a coarse k-mesh by runs of r²SCAN."], "values": {"bulk_modulus_in_GPa": 27, "shear_modulus_in_GPa": 12, "Young's_modulus_in_GPa": 31}, "structure": {"cell": {"a": 6.706, "b": 11.799, "c": 11.956}, "sites": [["Zn", "4a", 0.0398, 0.0817, 0.3956], ["H", "4a", -0.0096, 0.5193, 0.367], ["H", "4a", 0.0201, 0.896, 0.5266], ["H", "4a", 0.0265, 0.6364, 0.8897], ["H", "4a", 0.0482, 0.5666, 0.4833], ["H", "4a", 0.1033, 0.2681, 0.2806], ["H", "4a", 0.1286, 0.7659, 0.1961], ["H", "4a", 0.0968, 0.9039, -0.0016], ["H", "4a", 0.2246, 0.5821, 0.9392], ["H", "4a", 0.1679, 0.7797, 0.9679], ["H", "4a", 0.1997, 0.88, 0.4456], ["H", "4a", 0.19, 0.421, 0.7237], ["H", "4a", 0.1977, 0.9192, 0.7264], ["H", "4a", 0.2439, 0.5441, 0.6827], ["H", "4a", 0.2535, 0.9546, 0.2472], ["S", "4a", 0.0041, 0.221, 0.82], ["O", "4a", 0.0005, 0.242, 0.3319], ["O", "4a", 0.0158, 0.3456, 0.8222], ["O", "4a", 0.0628, 0.5014, 0.4348], ["O", "4a", 0.0684, 0.1744, 0.9271], ["O", "4a", 0.0739, 0.9201, 0.4556], ["O", "4a", 0.1087, 0.6294, 0.956], ["O", "4a", 0.1355, 0.1779, 0.7297], ["O", "4a", 0.2005, 0.6853, 0.7039], ["O", "4a", 0.1937, 0.0299, 0.2467], ["O", "4a", 0.1959, 0.8595, 0.9583], ["O", "4a", 0.2333, 0.5363, 0.1698]], "relaxed_in": "r²SCAN0", "starting_structure": "a measured one from the Crystallography Open Database"}, "notes_on_the_results": {"notes": ["Elastic constants in GPa (atoms relaxed under strains of about 1%, x along a and y in the plane of a and b): C₁₁ = 39.8, C₁₂ = 22.2, C₁₃ = 21.5, C₂₂ = 43.3, C₂₃ = 20.4, C₃₃ = 36.4, C₄₄ = 11.9, C₅₅ = 11.0, C₆₆ = 19.5.", "A polycrystal, by Hill's mean: bulk modulus 27.4 GPa, shear modulus 11.7 GPa, Young's modulus 30.7 GPa, Poisson's ratio 0.31.", "Held at r²SCAN0's lattice and not its own, and with its atoms relaxed, r²SCAN gives a bulk modulus of 28.1 GPa and a shear modulus of 11.3 GPa."]}, "run_times": {"this_calculation": ["r²SCAN relaxation in a fixed cell for the elastic constants, 7 runs (108 atoms, 24 k-points): from 86 s to 8.5 min (both of those: 7 steps) on 16 vCPUs, summing to 18 min.", "r²SCAN0 relaxation in a fixed cell for the elastic constants, 6 runs (108 atoms, 2 k-points): from 28 s to 3.0 min (both of those: 4 steps) on 16 vCPUs, summing to 6.6 min.", "r²SCAN single point for the elastic constants, 6 runs (108 atoms, 2 k-points): 15 to 17 s each on 4 vCPUs (AMD EPYC), summing to 98 s.", "r²SCAN single point for the elastic constants, 6 runs (108 atoms, 24 k-points): 26 to 99 s each on 16 vCPUs, summing to 4.6 min.", "Together these used 8.0 vCPU-hours."]}}